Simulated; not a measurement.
{"formula": "Ca2Ir3O8", "space_group": "R-3m", "property": "Raman spectrum", "method": {"name": "harmonic modes at Γ, from force constants by displacements in r²SCAN", "program": "The DFT code, with our own scripts for the modes and their symmetries", "known_error": "In our tests on 8 metals, half of 23 measured Raman lines were met within 2.1%, but three were 13 to 15% off; none of those crystals had an imaginary mode at Γ."}, "notes": ["Only a few kinds of bond are examined in naming a mode's motion, so it may also stretch others.", "The lines' areas aren't calculated.", "Scattering by magnons is left out.", "The k-points can move a metal's low modes far: in our tests a denser mesh raised one by half in one metal, and made a large imaginary one real in another.", "The values leave out spin–orbit coupling.", "The remaining notes are on the crystal's structure and ground state.", "Without a U, r²SCAN can turn an insulating oxide or halide with moments into a metal.", "r²SCAN can give a metal moments that are too large, or that the real one lacks, and can choose the wrong order."], "caution": "Some of these results are doubtful; see the notes after them.", "values": {"lines_allowed_by_symmetry": 9, "strongest_line_cm-1": null, "strongest_line_percent_of_area": null, "strongest_line_efficiency_1e-9_per_cm_per_sr": null, "total_efficiency_1e-9_per_cm_per_sr": null, "lines": [{"frequency_cm-1": 215, "symmetry": "A1g", "kinetic_energy_and_motion": "Ca 98%"}, {"frequency_cm-1": 240, "symmetry": "Eg", "kinetic_energy_and_motion": "Ca 98%"}, {"frequency_cm-1": 279, "symmetry": "Eg", "kinetic_energy_and_motion": "O 99%"}, {"frequency_cm-1": 389, "symmetry": "Eg", "kinetic_energy_and_motion": "O 100%; stretches Ir–O"}, {"frequency_cm-1": 404, "symmetry": "A1g", "kinetic_energy_and_motion": "O 100%"}, {"frequency_cm-1": 437, "symmetry": "A1g", "kinetic_energy_and_motion": "O 98%"}, {"frequency_cm-1": 524, "symmetry": "Eg", "kinetic_energy_and_motion": "O 100%; stretches Ir–O"}, {"frequency_cm-1": 549, "symmetry": "Eg", "kinetic_energy_and_motion": "O 100%; stretches Ir–O"}, {"frequency_cm-1": 630, "symmetry": "A1g", "kinetic_energy_and_motion": "O 100%; stretches Ir–O"}], "optical_modes_by_where_symmetry_allows_them": {"Raman": "4A1g + 5Eg", "infrared": "5A2u + 7Eu", "neither Raman nor infrared": "2A1u + A2g"}}, "structure": {"cell": {"a": 6.268, "c": 14.942}, "sites": [["Ca", "6c", 0, 0, 0.354], ["Ir", "9d", 0.5, 0, 0.5], ["O", "6c", 0, 0, 0.1054], ["O", "18h", 0.1488, 0.8512, 0.235]], "relaxed_in": "r²SCAN", "starting_structure": "a calculated one, made by putting other elements into a structure from the Materials Project or the Crystallography Open Database and relaxing it with the learned potential PET-OMat"}, "ground_state": {"method": "r²SCAN", "program": "dft", "energy_above_hull_meV_per_atom": 56, "magnetic_order": "ferromagnetic", "kind_of_order_is_decided_in_this_method": false}, "notes_on_the_results": {"notes": ["In frozen waves, with the same functional and other k-points, the mode nearest to the one at 404 cm⁻¹ lies at 385, so that frequency is doubtful.", "In r²SCAN the crystal has no gap, so any laser would be in resonance.", "Unless it comes from the unevenness of this run's forces, an imaginary frequency means that in r²SCAN the crystal would distort along that vibration. Moving the atoms along the vibration at 133i cm⁻¹ would lower the space group to R3m.", "The forces are far from proportional to the displacements, so these frequencies are rough.", "An imaginary mode, A2u at 133i cm⁻¹, isn't Raman-active, and so isn't among the lines.", "A separate calculation of its harmonic spectrum, by frozen waves, found no imaginary mode at its own wavevectors. r²SCAN can invent an imaginary mode in a magnetic metal: in our test it gave a stable ferromagnet (hcp Co) a large one, in two programs.", "The remaining notes are on the crystal's structure and ground state.", "The magnetic order is undecided, since a rougher run with opposed spins, which are slight within the atomic spheres, ended near or below parallel spins and wasn't followed up.", "Spin–orbit coupling takes the ground state's density of states at the Fermi level from 0.23 to 0.43 per eV per atom."]}, "run_times": {"this_property": ["r²SCAN finite-difference Γ-point phonons with their ground state (13 atoms, 8×8×8 k-mesh, spin-polarised): 32 min on 16 vCPUs (Intel Xeon)."]}}